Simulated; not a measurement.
{"formula": "GdScO3", "space_group": "R-3", "property": "electronic permittivity and Born charges", "method": {"name": "HSE06 perturbation theory, with the ions held, on the structure from r²SCAN, in its magnetic order", "program": "dft", "known_error": "In our tests of HSE06 on 15 magnetic insulators, beside four in which it gave no value or didn't finish, the electronic permittivity was typically 6% from the measured one, and no crystal's mean error was much over 10%, except in two compounds of Eu, whose values were 20 and 51% too high."}, "notes": ["The indices and the reflectance, at normal incidence, hold well below the gap and above the vibrations, and the polarisability is by Clausius and Mossotti's relation. A single permittivity is a mean over directions, and the single index and the reflectance follow from the mean electronic permittivity. The principal indices are listed lowest first, and the birefringence is their spread.", "Tensors have x along a and y in the plane of a and b, and a Born tensor is that of the atom at its site's listed position, with a row for each direction of the field.", "The structure's stability wasn't tested in HSE06.", "The remaining notes are on the crystal's structure and ground state.", "The gap in r²SCAN is typically 20 to 30% too narrow, by our tests.", "r²SCAN can choose the wrong magnetic order, or give one to a crystal that really has none."], "values": {"electronic_permittivity": 3.99, "refractive_index": 2.0, "principal_refractive_indices": [1.96, 2.016, 2.016], "birefringence": 0.055, "reflectance_below_the_gap": 0.111, "electronic_polarisability_Å3_per_formula_unit": 7.96, "electronic_permittivity_tensor": [[4.06, 0, 0], [0, 4.06, 0], [0, 0, 3.84]], "born_charges_e": [{"site": "Gd", "mean": 3.96, "tensor": [[4.08, 0.03, 0], [-0.03, 4.08, 0], [0, 0, 3.73]]}, {"site": "Sc", "mean": 3.72, "tensor": [[3.86, -0.06, 0], [0.06, 3.86, 0], [0, 0, 3.45]]}, {"site": "O", "mean": -2.56, "tensor": [[-2.56, 0.12, -0.52], [0.1, -2.73, -0.37], [-0.59, -0.37, -2.4]]}]}, "measured": ["Measured on GdScO3 (Pnma): refractive index 2.17 (film, ellipsometry at 400 nm)."], "structure": {"cell": {"a": 5.583, "c": 14.856}, "sites": [["Gd", "6c", 0, 0, 0.1352], ["Sc", "6c", 0, 0, 0.3509], ["O", "18f", 0.0266, 0.3072, 0.2539]], "relaxed_in": "r²SCAN", "starting_structure": "a calculated one from the Open Quantum Materials Database"}, "ground_state": {"method": "r²SCAN", "program": "dft", "energy_above_hull_meV_per_atom": 73, "magnetic_order": "antiferromagnetic"}, "notes_on_the_results": {"notes": ["The remaining notes are on the crystal's structure and ground state.", "The crystal lies 73 meV per atom above another structure of this formula, a measured one (COD 1539552) in space group Pnma."]}, "run_times": {"this_property": ["HSE06 single point (10 atoms, 25 k-points, spin-polarised): 16 s on 16 vCPUs (Intel Xeon).", "HSE06 DFPT permittivity and Born charges with their ground state (10 atoms, 25 k-points, further k-points of its own for the field's response, spin-polarised): 2.4 min on 16 vCPUs (Intel Xeon).", "Together these used 42 vCPU-minutes."]}}